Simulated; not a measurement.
{"formula": "La3MgN", "space_group": "Cmmm", "property": "orbital make-up of the electronic states", "method": {"name": "r²SCAN+rVV10, with Löwdin's projections of the states", "program": "our DFT code", "known_error": "In our tests on 61 crystals, our DFT code and VASP agreed within 0.05 eV on a centre and 1 point on a share nine times in ten, but another choice of orbitals often changes a share by 10 to 60% of itself, and typically moves a centre by 0.1 eV, or by 0.3 for an early metal's d and 0.7 for a metal's p."}, "notes": ["Our DFT code projects the states on free atoms' orbitals, made orthogonal by Löwdin's method, and our own script averages over energy, so counts and shares are approximate.", "A shell's centre is the mean energy of the middle 80% of its filled states, over all its element's atoms, and its marks are the means around their 10% and 90% points. Its count includes its share of the bonds, so a formally empty shell has one too.", "What a shell has below the lowest energy that is counted, as in the 2s bands of N, O and F, is left out, so its count can be short.", "Energies are from the Fermi level, and states are counted down to −12 eV. A shell may have gaps between its marks, so its centre is a mean and needn't be a level. Weight in a distant band can pull a mark far out, and the centre too.", "Densities of states are of both spins, and are converged to about 5%, except beside narrow peaks and in dips. Those at the Fermi level are averaged over about 0.1 eV, so beside a steep edge they take in its tail.", "The rest of the states lies in shells that aren't named, such as most elements' outer s, or in no orbital, as between the atoms. Most metals' empty p shells aren't projected on, so their neighbours' counts and shares take in part of that weight.", "The d shell of La is wide enough to take in part of the neighbours' states, so its weight in the filled states and at the Fermi level can be too high.", "The f shell of La is empty in the free atom, so its count is mixed in from other states, and its weight in the filled states and at the Fermi level depends much on the projection."], "structure": {"cell": {"a": 7.361, "b": 14.421, "c": 5.193}, "sites": [["La", "4e", 0.25, 0.25, 0], ["La", "4g", 0.2378, 0, 0], ["La", "4j", 0, 0.133, 0.5], ["Mg", "4j", 0, 0.3831, 0.5], ["N", "4i", 0, 0.1279, 0]], "relaxed_in": "r²SCAN+rVV10", "starting_structure": "a calculated one from the Alexandria database"}, "values": {"filled_shells": {"La 5d": {"electrons_per_atom": 2.1, "centre_eV": -1.3, "lower_mark_eV": -3.5, "upper_mark_eV": -0.2}, "La 4f": {"electrons_per_atom": 0.1, "centre_eV": -1.68, "lower_mark_eV": -3.5, "upper_mark_eV": -0.2}, "N 2p": {"electrons_per_atom": 3.9, "centre_eV": -3.0, "lower_mark_eV": -3.8, "upper_mark_eV": -2.1}}, "states_at_the_fermi_level_per_eV_per_atom": 0.82, "mean_states_per_eV_per_atom_in_ranges_from_the_fermi_level": {"−1.5 to 0 eV": 0.78, "−0.3 to 0 eV": 1.03, "0 to 0.3 eV": 0.73, "0 to 1.5 eV": 0.92}, "shares_at_the_fermi_level_percent": {"La 5d": 75, "La 4f": 6, "N 2p": 2, "the rest": 17}, "states_at_the_fermi_level_per_eV_per_atom_of_its_element": {"La 5d": 1.02, "La 4f": 0.082, "N 2p": 0.07}}, "ground_state": {"method": "r²SCAN+rVV10", "program": "our DFT code", "energy_above_hull_meV_per_atom": 24, "magnetic_order": "none"}, "notes_on_the_results": {"notes": ["Within 1.5 eV of the Fermi level the density of states, per eV and atom and averaged over about 0.1 eV, is highest (1.46) at the upper end of that range. Within 1.5 eV of the Fermi level it is lowest (0.14) at the lower end of that range.", "The remaining notes are on the crystal's structure and ground state.", "The crystal lies 24 meV per atom above another structure of this formula, one from Alexandria in space group Pm-3m."]}, "run_times": {"this_property": ["Our DFT code, r²SCAN+rVV10 single point with density of states (10 atoms, 252 k-points, 1,300-point k-mesh for the density of states): 18 s on 16 vCPUs (AMD EPYC)."]}}